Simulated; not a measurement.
{"formula": "Ba2IrGa3", "space_group": "P6_3/mmc", "property": "plasma frequency and Fermi velocity", "method": {"name": "r²SCAN", "program": "The DFT code and BoltzTraP2 26.3.1", "known_error": "In our tests on 28 metals, its plasma frequencies missed the measured ones by 13% in the median and were mostly too high, most of all in the magnets Fe and FeSn, at 1.7 and 2.6 times the measured."}, "notes": ["BoltzTraP2 interpolated the bands from 384 irreducible k-points. The sums over the Fermi surface are at 300 K, without spin–orbit coupling. The plasma frequency is Drude's, unscreened. All electrons are taken to have one mean free path λ, which isn't calculated. Correlations that make electrons heavier are left out."], "values": {"plasma_frequency_eV": 3.42, "rms_fermi_velocity_1e5_m_per_s": 4.18, "resistivity_times_mean_free_path_1e-16_ohm_m2": 19.2, "lowest_plasma_frequency_eV": 2.97, "highest_plasma_frequency_eV": 4.18, "resistivity_times_mean_free_path_along_best_axis_1e-16_ohm_m2": 12.8, "resistivity_times_mean_free_path_along_worst_axis_1e-16_ohm_m2": 25.6}, "structure": {"cell": {"a": 6.235, "c": 8.667}, "sites": [["Ba", "4f", "1/3", "2/3", 0.0426], ["Ir", "2a", 0, 0, 0], ["Ga", "6h", 0.8597, 0.7194, 0.25]], "relaxed_in": "r²SCAN", "starting_structure": "a calculated one from the Alexandria database"}, "ground_state": {"method": "r²SCAN", "program": "dft", "energy_above_hull_meV_per_atom": 60, "magnetic_order": "none"}, "notes_on_the_results": {"notes": ["The plasma frequency is 2.97 eV in the ab plane and 4.18 along c, with a root mean square of 3.42. On their own k-mesh, these sums have 0.62 states per eV and atom at the Fermi level.", "The resistivity times λ is 25.6 × 10⁻¹⁶ Ω m² in the ab plane and 12.8 along c, with a harmonic mean of 19.2."]}, "run_times": {"this_property": ["r²SCAN single point with band energies (12 atoms, 245 k-points, bands at 40 k-points): 21 s on 4 vCPUs (AMD EPYC).", "r²SCAN single point with band energies, 6 runs (12 atoms, 245 k-points): from 12 s (bands at 80 k-points) to 24 s (bands at 320 k-points) on 16 vCPUs (AMD EPYC), summing to 2.0 min.", "BoltzTraP2, band interpolation and Boltzmann transport, 4 runs (12 atoms, 8 bands): from 4 s (162 irreducible k-points) to 5 s (384 irreducible k-points) on 4 vCPUs (AMD EPYC), summing to 19 s.", "Together these used 34 vCPU-minutes."]}}